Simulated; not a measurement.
{"formula": "Mn3Fe2Ge3O12", "space_group": "Ia-3d", "property": "relaxed structure and formation energy", "method": {"name": "r²SCAN+U (U = 1.7 eV on Mn and 2.5 eV on Fe)", "program": "dft", "known_error": "On oxides and halides with a U in our tests, it missed measured formation enthalpies by 0.03 eV per atom and volumes by 1% on average. Its competing phases and elements may have used any of our builds. Put on one zero, their energies agreed within 0.13 meV per atom in nine of ten, but about one magnetic run in fifty ended in another state."}, "notes": ["A learned potential took the relaxation's first steps, and DFT finished it. No distortion of lower symmetry was looked for, except any that an order of spins or orbitals brings, so the crystal may be unstable against one.", "The hull is built from a list of measured and predicted phases of these elements, in the same method. Most of those were relaxed by a learned potential and then loosely by DFT, which in a few left the potential's cell as it was.", "The energies of the metals with a U, and of O₂, F₂ and Cl₂, each have a shift that is fitted to measured formation enthalpies.", "The formation energy is relative to Mn's fitted energy, Fe's fitted energy, diamond Ge and O₂'s fitted energy.", "Our list of phases has no other structure of this formula, so none was compared.", "In our tests on oxides, the gap in r²SCAN with a U missed measured ones by 0.5 eV on average, and was about as often too wide as too narrow.", "r²SCAN+U can choose the wrong magnetic order, or give one to a crystal that really has none."], "values": {"formation_energy_eV_per_atom": -1.909, "energy_above_hull_meV_per_atom": 16, "band_gap_eV": 2.31, "gap_is_direct": false, "least_direct_gap_eV": 2.32, "density_g_per_cm3": 5.14, "volume_Å3_per_atom": 11.08, "magnetic_order": "ferrimagnetic", "kind_of_order_is_decided_in_this_method": true, "net_moment_μB_per_formula_unit": 5.0, "dimensions_of_bonding": 3, "is_polar": false, "nearest_neighbours_Å": {"Ge–O": 1.76, "Fe–O": 2.01, "Mn–O": 2.31}, "neighbours": {"Mn": "8 O (4 at 2.31 and 4 at 2.42 Å)", "Fe": "6 O at 2.01 Å [FeO₆ octahedron, angles 86 to 94°]", "Ge": "4 O at 1.76 Å [GeO₄ tetrahedron, angles 99 to 115°]", "O": "1 Ge at 1.76 Å, 1 Fe at 2.01 Å (Ge–O–Fe 127°) and 2 Mn at 2.31 and 2.42 Å"}, "shortest_distances_of_other_pairs_Å": {"Mn–Ge": 3.03, "Mn–Fe": 3.38, "Fe–Ge": 3.38, "Mn–Mn": 3.71, "Ge–Ge": 3.71}, "lowest_mixture_of_other_formulas": [{"formula": "MnGeO3", "space_group": "R-3", "share_of_atoms": 0.5, "formation_energy_eV_per_atom": -1.996, "structure_is_from": "the Materials Project"}, {"formula": "MnFe2O4", "space_group": "Fd-3m", "share_of_atoms": 0.35, "formation_energy_eV_per_atom": -1.826}, {"formula": "GeO2", "space_group": "P4_2/mnm", "share_of_atoms": 0.15, "formation_energy_eV_per_atom": -1.917, "structure_is_from": "the Materials Project"}], "energy_above_that_mixture_meV_per_atom": 16}, "measured": ["Measured at an unlisted temperature: a = 12.087 Å (Lind and Geller, Zeitschrift für Kristallographie, 1969; COD 9008177). The relaxed volume is 0.4% larger. In the measured cell, the relaxed fractional coordinates put every atom within 0.02 Å of its measured place.", "Measured: volume 11.04 Å³/atom (diffraction)."], "structure": {"cell": {"a": 12.104}, "sites": [["Mn", "24c", 0.125, 0, 0.25], ["Fe", "16a", 0, 0, 0], ["Ge", "24d", 0.375, 0, 0.25], ["O", "96h", 0.0304, 0.0544, 0.6539]], "relaxed_in": "r²SCAN+U (U = 1.7 eV on Mn and 2.5 eV on Fe)", "before_relaxation": {"source": "a measured one from the Crystallography Open Database", "space_group": "Ia-3d", "cell": {"a": 12.087}, "sites": [["Mn", "24c", 0.125, 0, 0.25], ["Fe", "16a", 0, 0, 0], ["Ge", "24d", 0.375, 0, 0.25], ["O", "96h", 0.0299, 0.0539, 0.6531]]}}, "notes_on_the_results": {"notes": ["Through its 8 O, Mn shares edges with 4 Mn, 4 Fe and 2 Ge, and corners with 4 Ge. Through its 6 O, Fe shares edges with 6 Mn, and corners with 6 Ge. Through its 4 O, Ge shares edges with 2 Mn, and corners with 4 Mn and 4 Fe.", "The relaxed crystal is itself among the listed phases, one from the Materials Project, and the Materials Project or the COD lists a sample in its space group.", "Occupations of the d shells' natural orbitals, out of 1 for each spin, with U = 2.5 eV on Fe and 1.7 eV on Mn: Mn, majority 1.00 × 2, 0.99 × 3 and minority 0.07, 0.06, 0.05, 0.03, 0.01; Fe, majority 1.00 × 3, 0.99 × 2 and minority 0.25 × 2, 0.08 × 2, 0.07.", "The band gap is indirect, from a point near k = (0.36, 0, 0) to Γ. At their nearest, the two edges' k-points lie 0.19 Å⁻¹ apart. Both edges of the gap belong to the majority spin. The least direct gap within one spin lies at Γ. Here k is in the reciprocal axes of the conventional cell."]}, "run_times": {"relaxation_and_ground_state": ["The learned potential PET-OMat, first guess at the structure, which DFT may not use (80 atoms): 16 s on 4 vCPUs (Intel Xeon).", "r²SCAN+U single point, 80 runs (spin-polarised): from 17 s (80 atoms, 3×3×3 k-mesh, light settings) to 8.5 min (160 atoms, 32 k-points) on 16 vCPUs (AMD EPYC), summing to 82 min.", "r²SCAN+U relaxation, 4 runs (spin-polarised, 5 steps): from 38 s to 4.7 min (both of those: 80 atoms, 3×3×3 k-mesh) on 16 vCPUs (AMD EPYC), summing to 9.6 min.", "r²SCAN+U single point (80 atoms, 3×3×3 k-mesh, spin-polarised): 16 min on 16 vCPUs (AMD EPYC).", "r²SCAN+U single point with band energies, 2 runs (80 atoms, 4×4×4 k-mesh, spin-polarised): 51 s (bands at 9 k-points) and 53 s (bands at 8 k-points) on 16 vCPUs (AMD EPYC).", "Together these used 29 vCPU-hours."]}}